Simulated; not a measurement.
{"formula": "La2CrSbO7", "space_group": "Imma", "property": "magnetocrystalline anisotropy and orbital moments", "method": {"name": "r²SCAN with spin–orbit coupling, in the projected form, by second variation, without the spins' canting", "program": "dft", "known_error": "On insulators with first-row d³ or high-spin d⁵ ions in our tests, it missed the measured anisotropy by up to 0.35 meV per magnetic atom. On eight of those in the DFT code, second variation missed by up to 0.13 meV, which was half of that crystal's measured value, and gave the wrong sign for one with a tiny anisotropy. r²SCAN has no unique form for spins that can tilt. On 60 random magnets with small cells, in the DFT code but with older PAW data and coarser k-meshes, the spin–orbit part in its multicollinear form, which we trust less, differed from the projected form's by a median of 21%, and had the other sign for 6."}, "notes": ["These values belong to the calculated collinear order, which may well not be the real one, and another order would have others.", "The anisotropy is for 0 K, and includes the dipolar energy. We haven't tested the orbital moments against measurements.", "The remaining notes are on the crystal's structure and ground state.", "In our tests on oxides, the gap in r²SCAN with a U missed measured ones by 0.5 eV on average, and was about as often too wide as too narrow.", "r²SCAN+U can choose the wrong magnetic order, or give one to a crystal that really has none."], "caution": "Some of these results are doubtful; see the notes after them.", "structure": {"cell": {"a": 7.464, "b": 7.478, "c": 10.488}, "sites": [["La", "4a", 0, 0, 0], ["La", "4c", 0.25, 0.25, 0.25], ["Cr", "4d", 0.25, 0.25, 0.75], ["Sb", "4b", 0, 0, 0.5], ["O", "4e", 0, 0.25, 0.1276], ["O", "4e", 0, 0.25, 0.4263], ["O", "4e", 0, 0.25, 0.8315], ["O", "16j", 0.1956, 0.0454, 0.6248]], "relaxed_in": "r²SCAN+U (U = 1 eV on Cr)", "starting_structure": "a guess, made by putting other elements into another crystal's structure, and relaxing or resizing it with learned potentials"}, "values": {"anisotropy_constant_MJ_per_m3": 0.047, "anisotropy_energy_meV_per_magnetic_atom": 0.043, "easy_axis": "a", "hard_axis": "b", "direction_is_clear_of_the_known_error": false, "spin_magnetisation_T": 0.24, "orbital_moments_μB": {"spins along a": {"Cr": -0.03}, "spins along c": {"Cr": -0.028}}}, "ground_state": {"method": "r²SCAN+U", "program": "dft", "energy_above_hull_meV_per_atom": 30, "magnetic_order": "ferromagnetic", "kind_of_order_is_decided_in_this_method": false}, "notes_on_the_results": {"notes": ["Spin–orbit coupling is added to the collinear state by second variation. In r²SCAN the spin moments within atomic spheres are Cr 2.50 μB. This calculation leaves out the U, so its moments and gap differ from the ground state's. Without spin–orbit coupling, and on a rough k-mesh, the gap is about 1.8 eV.", "The easiest direction comes out as a. Spins along c cost 0.043 meV per magnetic atom more, and along b, the hardest, 0.047. The barrier between the first two is K = 0.047 MJ/m³. K is less than semilocal functionals usually miss by in an insulator, so which direction is easier isn't settled.", "In meV per magnetic atom, the energy along c less that along a is made of +0.0210 from spin–orbit coupling in second variation and +0.0221 from the dipolar fields between the atoms (without a sample's shape). Half the change in each element's spin–orbit energy is La +0.0062, Cr +0.0201, Sb −0.0024, O −0.0024. That splits what two elements cause together equally between them, and would add up to the first part if second order were exact.", "Orbital moments are means over a site's atoms, projected on orthogonalised (Löwdin) atomic orbitals, in second variation, and positive where parallel to the atom's spin.", "The anisotropy field 2|K|/M would be 0.50 T and the hardness 1.02, but no field, magnetic hardness or energy product is given as a value, since K's sign isn't settled.", "The dipolar part is summed over the spin density of the run without spin–orbit coupling. It leaves out each atom's field on itself, taking an atom to be all the points that lie nearest to it. With touching spheres as the atoms, it would be +0.0234 meV per magnetic atom, in place of +0.0221.", "In its projected form, r²SCAN sees the spin density only along the direction that is being tested, so a tilt of the spins away from that direction has no exchange field. Symmetry lets the spins cant when they lie along some of these directions. The projected form leaves out the energy of that canting, which can exceed the whole anisotropy, and reverse its sign. Second variation in the multicollinear form, which includes canting but can also give an ion a false anisotropy, above all one of spin ½, would make the whole energy along c less that along a +0.026 meV per magnetic atom, in place of +0.043.", "The finest k-mesh has 216 points, with a smearing of 0.05 eV. The directions are compared by their free energies at that smearing. The PAW data and the cutoff, of 594 eV, are the defaults of the DFT code.", "The remaining notes are on the crystal's structure and ground state.", "The magnetic order is undecided, since the lowest states are too close to rank with confidence.", "The gap depends on the order: in r²SCAN+U and on the same k-points, another state, with opposed spins and no net moment, has a gap that is 0.15 eV wider."]}, "run_times": {"this_property": ["r²SCAN single point (22 atoms, 3×3×3 k-mesh, spin-polarised): 31 s on 4 vCPUs (Intel Xeon).", "NumPy and SciPy, dipolar sum over the spin density: 35 s on 4 vCPUs (Intel Xeon).", "r²SCAN single point with force-theorem magnetic anisotropy, continued from the converged state, 2 runs (22 atoms, 3×3×3 k-mesh, 6×6×6 k-mesh for the non-self-consistent bands, spin-polarised): 4.5 to 8.1 min each on 4 vCPUs (Intel Xeon).", "Together these used 55 vCPU-minutes."]}}